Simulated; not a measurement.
{"formula": "Cs5In(P2Se6)2", "space_group": "P4_2/m", "property": "relaxed structure and formation energy", "method": {"name": "r²SCAN+rVV10", "program": "dft"}, "notes": ["A learned potential took the relaxation's first steps, and DFT finished it. No distortion of lower symmetry was looked for, except any that an order of spins or orbitals brings, so the crystal may be unstable against one.", "The hull is built from a list of measured and predicted phases of these elements, in the same method. Most of those were relaxed by a learned potential and then loosely by DFT, which in a few left the potential's cell as it was.", "A label such as Cs1 counts that element's sites, in the structure's order.", "The formation energy is relative to bcc Cs, fcc In, black P (measured enthalpies usually start from red P or else from white P, which lies higher) and trigonal Se.", "Our list of phases has no other structure of this formula, so none was compared.", "The gap in r²SCAN+rVV10 is typically 20 to 30% too narrow, by our tests."], "values": {"formation_energy_eV_per_atom": -0.845, "energy_above_hull_meV_per_atom": 0, "cohesive_energy_eV_per_atom": 3.26, "band_gap_eV": 1.54, "gap_is_direct": true, "least_direct_gap_eV": 1.54, "density_g_per_cm3": 4.27, "volume_Å3_per_atom": 32.75, "magnetic_order": "none", "dimensions_of_bonding": 3, "is_polar": false, "nearest_neighbours_Å": {"P–Se": 2.13, "In–Se": 2.67, "Cs–Se": 3.64}, "neighbours": {"Cs1": "8 Se (4 at 3.73 and 4 at 3.80 Å), 2 Cs at 3.78 Å and 2 P at 3.88 Å [2 more Se at 4.30 Å]", "Cs2": "11 Se (10 at 3.64 to 3.86 and 1 at 4.53 Å), 2 In at 4.50 Å and 1 Cs at 4.52 Å", "Cs3": "11 Se at 3.81 to 4.36 Å", "In": "6 Se (2 at 2.67 and 4 at 2.82 Å) [InSe₆ octahedron, angles 78 to 102°]", "P1": "3 Se (2 at 2.16 and 1 at 2.22 Å), 1 P at 2.28 Å and 1 Cs at 3.88 Å", "P2": "3 Se (1 at 2.13 and 2 at 2.22 Å) and 1 P at 2.28 Å", "Se1": "1 P at 2.22 Å, 1 In at 2.67 Å (P–Se–In 99°) and 3 Cs (2 at 3.79 and 1 at 4.05 Å)", "Se2": "1 P at 2.13 Å and 5 Cs at 3.81 to 4.53 Å", "Se3": "1 P at 2.16 Å and 5 Cs at 3.64 to 3.84 Å", "Se4": "1 P at 2.22 Å, 1 In at 2.82 Å (P–Se–In 78°) and 4 Cs at 3.82 to 3.89 Å"}, "lowest_mixture_of_other_formulas": [{"formula": "Cs5In3(P2Se6)3Se", "space_group": "P-1", "share_of_atoms": 0.5, "formation_energy_eV_per_atom": -0.699, "structure_is_by_analogy": true}, {"formula": "Cs4P2Se6", "space_group": "P2_1/c", "share_of_atoms": 0.364, "formation_energy_eV_per_atom": -1.017, "structure_is_from": "OQMD"}, {"formula": "Cs5P5Se12", "space_group": "P-4", "share_of_atoms": 0.111, "formation_energy_eV_per_atom": -0.747}, {"formula": "CsPSe3", "space_group": "P3_121", "share_of_atoms": 0.025, "formation_energy_eV_per_atom": -0.675, "structure_is_by_analogy": true}], "energy_above_that_mixture_meV_per_atom": -25}, "measured": ["Measured on Cs5In(P2Se6)2 (tetragonal): density 4.196 g/cm³ (calculated from X-ray cell)."], "structure": {"cell": {"a": 13.802, "c": 7.564}, "sites": [["Cs", "2a", 0, 0, 0], ["Cs", "4j", 0.326, 0.0304, 0], ["Cs", "4j", 0.3267, 0.6588, 0], ["In", "2c", 0, 0.5, 0], ["P", "4j", 0.1171, 0.2558, 0], ["P", "4j", 0.2081, 0.3941, 0], ["Se", "4j", 0.0347, 0.6902, 0], ["Se", "4j", 0.3578, 0.3573, 0], ["Se", "8k", 0.1529, 0.1795, 0.2413], ["Se", "8k", 0.1569, 0.4751, 0.2353]], "relaxed_in": "r²SCAN+rVV10", "before_relaxation": {"source": "a calculated one from the Open Quantum Materials Database", "space_group": "P4_2/m", "cell": {"a": 14.189, "c": 7.758}, "sites": [["Cs", "2a", 0, 0, 0], ["Cs", "4j", 0.3208, 0.0306, 0], ["Cs", "4j", 0.3229, 0.6612, 0], ["In", "2c", 0, 0.5, 0], ["P", "4j", 0.1148, 0.2564, 0], ["P", "4j", 0.2043, 0.3932, 0], ["Se", "4j", 0.0343, 0.6893, 0], ["Se", "4j", 0.3513, 0.3578, 0], ["Se", "8k", 0.15, 0.1802, 0.2366], ["Se", "8k", 0.1538, 0.4733, 0.231]]}}, "notes_on_the_results": {"notes": ["Through its 6 Se, In shares edges with 2 P, and corners with 2 P. Through its 3 Se, P1 shares a corner with 1 In. Through its 3 Se, P2 shares an edge with 1 In. That count leaves out Cs.", "The relaxed crystal is itself among the listed phases, one from OQMD.", "No moments survive from a start with parallel spins.", "The band gap is direct, at Γ."], "on_the_method": {"known_error": "On compounds with a large volume per atom in our tests, it missed measured formation enthalpies by 0.06 eV per atom and volumes by 1.7% on average. Its competing phases and elements may have used any of our builds. Put on one zero, their energies agreed within 0.13 meV per atom in nine of ten, but about one magnetic run in fifty ended in another state."}}, "run_times": {"relaxation_and_ground_state": ["The learned potential PET-MAD, first guess at the structure, which DFT may not use (44 atoms): 16 s on 4 vCPUs (AMD EPYC).", "r²SCAN+rVV10 single point, 2 runs (44 atoms): 14 s (45 k-points) and 22 s (8 k-points, spin-polarised) on 16 vCPUs (AMD EPYC).", "r²SCAN+rVV10 relaxation (44 atoms, 8 k-points, 7 steps): 31 s on 16 vCPUs (AMD EPYC).", "r²SCAN+rVV10 single point with band energies, 2 runs (44 atoms, 8 k-points): 27 s (bands at 5 k-points) and 74 s (bands at 44 k-points) on 16 vCPUs (Intel Xeon).", "Together these used 46 vCPU-minutes."]}}